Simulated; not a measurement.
{"formula": "LaCu2Si2", "space_group": "I4/mmm", "property": "plasma frequency and Fermi velocity", "method": {"name": "r²SCAN", "program": "The DFT code and BoltzTraP2 26.3.1", "known_error": "In our tests on 28 metals, its plasma frequencies missed the measured ones by 13% in the median and were mostly too high, most of all in the magnets Fe and FeSn, at 1.7 and 2.6 times the measured."}, "notes": ["BoltzTraP2 interpolated the bands from 264 irreducible k-points. The sums over the Fermi surface are at 300 K, without spin–orbit coupling. The plasma frequency is Drude's, unscreened. All electrons are taken to have one mean free path λ, which isn't calculated. Correlations that make electrons heavier are left out."], "caution": "The crystal's structure or ground state is in some doubt; see the notes after the results.", "values": {"plasma_frequency_eV": 4.98, "rms_fermi_velocity_1e5_m_per_s": 7.56, "resistivity_times_mean_free_path_1e-16_ohm_m2": 15.4, "lowest_plasma_frequency_eV": 4.94, "highest_plasma_frequency_eV": 5.04, "resistivity_times_mean_free_path_along_best_axis_1e-16_ohm_m2": 13.8, "resistivity_times_mean_free_path_along_worst_axis_1e-16_ohm_m2": 16.4}, "structure": {"cell": {"a": 4.153, "c": 9.874}, "sites": [["La", "2a", 0, 0, 0], ["Cu", "4d", 0, 0.5, 0.25], ["Si", "4e", 0, 0, 0.3765]], "relaxed_in": "r²SCAN", "starting_structure": "a calculated one from the Materials Project"}, "ground_state": {"method": "r²SCAN", "program": "dft", "energy_above_hull_meV_per_atom": 0, "magnetic_order": "none"}, "notes_on_the_results": {"notes": ["The plasma frequency is 4.94 eV in the ab plane and 5.04 along c, with a root mean square of 4.98.", "The resistivity times λ is 16.4 × 10⁻¹⁶ Ω m² in the ab plane and 13.8 along c, with a harmonic mean of 15.4.", "The remaining notes are on the crystal's structure and ground state.", "Learned potentials relaxed some other structures of this formula and put them higher, and DFT didn't calculate them, so one may still be lower."]}, "run_times": {"this_property": ["r²SCAN single point with band energies, 3 runs (5 atoms, 512 k-points): from 4 s (bands at 89 k-points) to 21 s (bands at 264 k-points) on 4 vCPUs (AMD EPYC), summing to 43 s.", "BoltzTraP2, band interpolation and Boltzmann transport, 2 runs (5 atoms, 3 bands): 5 s (89 irreducible k-points) and 5 s (264 irreducible k-points) on 4 vCPUs (AMD EPYC).", "Together these used 3.5 vCPU-minutes."]}}